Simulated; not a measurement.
{"material": "amorphous Sb₃₉Ge₂₂Se₃₉", "nominal_atomic_percent": {"Ge": 22.0, "Sb": 39.0, "Se": 39.0}, "how_its_cells_were_made": "A learned potential (a NEP) cooled 6 melts of about 100 atoms (starting temperature 1200 K) at 0.7 K/ps, under 0.3 GPa, and another, PET-MAD, annealed them. VASP, in r²SCAN+rVV10 without spin, then relaxed each glass's atoms and volume at 0 K. The melts were cooled under a load, which was chosen to bring six trial glasses near their measured densities. So fast a quench leaves more disorder than a real glass has, and the composition may really crystallise or unmix.", "cell": "Number 2 of 6. One cell's values scatter about the glass's.", "atoms_in_the_cell": {"Ge": 22, "Sb": 40, "Se": 40}, "structure": {"method": "A learned potential's quench, last relaxed in r²SCAN+rVV10 by our DFT code.", "cubic_cell_side_angstrom": 14.502, "positions_angstrom": {"Ge": [[6.33, 8.43, 4.32], [7.75, 9.25, 13.34], [5.97, 3.91, 12.21], [2.43, 6.83, 11.83], [2.53, 4.23, 0.54], [13.46, 14.43, 3.08], [8.15, 7.29, 9.2], [4.38, 4.13, 10.28], [13.52, 5.2, 6.81], [1.61, 12.74, 4.85], [9.33, 11.65, 0.82], [11.83, 1.78, 4.03], [13.51, 8.88, 8.34], [1.7, 12.83, 12.14], [9.02, 5.93, 12.59], [4.82, 6.52, 1.69], [9.94, 8.22, 1.54], [7.05, 11.08, 1.95], [4.05, 12.94, 11.38], [8.11, 2.65, 12.11], [4.94, 13.62, 4.04], [13.78, 6.69, 0.85]], "Sb": [[4.44, 0.96, 10.55], [5.3, 14.13, 6.67], [12.8, 10.75, 4.68], [10.0, 5.67, 4.58], [2.04, 0.92, 8.92], [2.4, 7.07, 7.25], [9.36, 3.02, 3.58], [1.6, 3.76, 9.24], [2.98, 1.39, 12.98], [5.34, 3.04, 3.69], [7.88, 2.16, 5.89], [13.89, 8.04, 4.05], [13.34, 10.21, 12.51], [1.14, 10.59, 10.83], [7.3, 3.17, 1.53], [11.53, 1.46, 6.78], [3.76, 0.95, 2.51], [3.64, 10.8, 0.05], [8.04, 14.49, 9.07], [9.3, 4.49, 7.08], [13.87, 12.99, 9.05], [14.12, 14.46, 11.64], [3.51, 1.85, 6.61], [4.38, 11.02, 9.52], [1.71, 1.07, 4.51], [7.44, 6.36, 1.45], [0.33, 10.85, 6.81], [11.25, 11.89, 8.81], [1.63, 3.8, 12.13], [6.72, 5.74, 7.51], [11.66, 9.47, 10.28], [7.27, 11.22, 9.76], [10.06, 14.25, 0.76], [7.75, 10.53, 6.97], [7.26, 0.2, 1.12], [9.29, 14.23, 6.48], [13.29, 3.84, 12.6], [9.26, 2.5, 9.72], [10.08, 13.54, 10.9], [12.89, 3.05, 0.95]], "Se": [[9.96, 7.96, 13.39], [7.69, 0.49, 12.87], [13.65, 14.42, 6.86], [3.02, 9.42, 12.29], [1.58, 8.92, 5.44], [4.23, 6.56, 10.16], [6.66, 6.12, 12.94], [0.73, 7.39, 9.2], [9.06, 11.24, 12.96], [9.38, 8.61, 7.58], [9.73, 3.87, 13.51], [8.19, 9.72, 3.71], [4.38, 8.51, 2.97], [7.22, 13.08, 3.5], [12.45, 4.43, 4.84], [0.43, 8.59, 1.66], [13.42, 3.84, 8.73], [12.37, 7.3, 6.84], [13.49, 6.44, 12.99], [0.23, 4.71, 1.88], [7.05, 6.14, 4.1], [3.14, 6.59, 14.42], [7.01, 8.79, 10.78], [3.52, 12.45, 7.53], [14.46, 11.97, 3.05], [14.11, 0.8, 0.8], [1.21, 5.23, 5.84], [6.3, 3.56, 8.82], [1.57, 12.28, 14.47], [10.97, 13.85, 3.19], [9.79, 5.92, 10.34], [5.63, 9.07, 6.53], [12.64, 12.72, 12.9], [11.7, 6.52, 1.96], [3.52, 4.8, 2.89], [4.88, 2.89, 14.12], [5.33, 12.34, 13.32], [11.26, 10.3, 1.41], [11.44, 1.26, 10.6], [3.54, 11.76, 3.69]]}}, "density": {"method": "The volume that VASP's r²SCAN+rVV10 gave after the learned potential's quench.", "known_error": "It was about 4% under the measured density in 32 chalcogenide glasses and films.", "g_per_cm3": 5.24}, "thermal_conductivity": {"method": "Calculated by the harmonic theory of Allen and Feldman, in r²SCAN+rVV10 without spin, by our plane-wave PAW DFT code. That relaxed the cell's atoms again at its volume, to 0.003 eV/Å, and found its force constants by perturbation theory, at 300 eV and Γ. They were interpolated to 4×4×4 wavevectors. The long-ranged forces of the Born charges are left out in this cell, where the filled and empty levels at that k-point, which may be a defect's, lie within 0.5 eV, and the levels there are smeared by 0.05 eV. A mode's diffusivity sums its couplings to the others by the heat flux, and we gave that sum's delta function a Gaussian's standard deviation of 0.36 meV, which is four spacings of the lower half of the modes. The modes have Bose–Einstein statistics, and the structure is frozen at every temperature. Anharmonicity, the long free paths of sound waves, any electrons' heat and a film's interfaces are left out.", "known_error": "It usually reads low, and it failed its check on changes. For about 35 chalcogenide glasses and films at room temperature, it gave a median of about 0.75 of the measured value, and 0.6 to 1.15 for eight in ten. Most bulk selenides read about 0.7, as did Ge₂Sb₂Te₅, the best-measured film, while one laboratory's films and two Te-rich glasses mostly read high. It followed the changes among bulk Ge–Ga–Se glasses, but among like tellurides it did worse than assuming none. Other temperatures are unchecked, and many such glasses soften or crystallise below 600 K.", "at_300_k_w_per_m_k": 0.144, "along_x_y_and_z_at_300_k_w_per_m_k": [0.131, 0.153, 0.148], "by_temperature_w_per_m_k": {"100 K": 0.132, "150 K": 0.139, "200 K": 0.142, "250 K": 0.143, "300 K": 0.144, "400 K": 0.144, "500 K": 0.145, "600 K": 0.145}}, "run_times": ["r²SCAN+rVV10 relaxation, perturbation theory and Allen–Feldman sums in our DFT code (102 atoms): 1,096 s on 16 vCPUs (AMD EPYC)."]}